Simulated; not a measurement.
{"formula": "Sn3Se2S2", "space_group": "C2/m", "property": "band gap under pressure", "method": {"name": "r²SCAN+rVV10, from cells of slightly less and more volume with the shape and atoms relaxed, at 0 K", "program": "dft", "known_error": "In our tests of r²SCAN on nine mostly stiff crystals without moments, the gap's dE/d ln V was on average 1.0 eV from the measured one and its dE/dP 7 meV per GPa, though a soft crystal's error per GPa can be many times that."}, "notes": ["Its molecules, chains or layers are only weakly bound to one another, so the modulus, and any slope per GPa, is rough.", "The slopes leave out spin–orbit coupling, which can change them."], "caution": "The crystal's structure or ground state is in some doubt; see the notes after the results.", "values": {"gap_slope_with_pressure_meV_per_GPa": -118, "gap_slope_with_log_volume_eV": 3.49, "least_direct_gap_slope_with_log_volume_eV": 2.07, "hydrostatic_bulk_modulus_GPa": 29.7}, "structure": {"cell": {"a": 15.03, "b": 3.884, "c": 6.374, "beta": 105.11}, "sites": [["Sn", "2a", 0, 0, 0], ["Sn", "4i", 0.2492, 0, 0.2623], ["Se", "4i", 0.4203, 0, 0.72], ["S", "4i", 0.1522, 0, 0.8501]], "relaxed_in": "r²SCAN+rVV10", "starting_structure": "a calculated one from the Alexandria database"}, "ground_state": {"method": "r²SCAN+rVV10", "program": "dft", "energy_above_hull_meV_per_atom": 70, "band_gap_eV": 0.41, "band_gap_with_spin_orbit_eV": 0.41, "magnetic_order": "none"}, "notes_on_the_results": {"notes": ["With 2% less and more volume (steps of 0.02 in ln V), and the shape and atoms relaxed, the pressure changes by +0.65 and −0.53 GPa, which is a bulk modulus of 29.7 GPa. Each 1% of volume changes a by 0.19%, b by 0.15% and c by 0.76%, and the angles too.", "The r²SCAN+rVV10 gap changes by −75 meV when squeezed and by +65 meV when stretched, so dE/d ln V is 3.49 eV and dE/dP is −117.7 meV per GPa.", "The least direct gap changes by −43 meV when squeezed and by +40 meV when stretched, so its dE/d ln V is 2.07 eV and its dE/dP is −69.8 meV per GPa.", "The remaining notes are on the crystal's structure and ground state.", "The crystal's relaxation moved far from the starting structure.", "Another structure of this formula, one from Alexandria in space group C2/m too but with its atoms arranged differently, lies 26 meV per atom below the crystal.", "In r²SCAN+rVV10, a gap as narrow as this crystal's is often half the real one, or less."]}, "run_times": {"this_property": ["r²SCAN+rVV10 relaxation in a fixed cell, 9 runs (7 atoms, 225 k-points): from 7 s (3 steps) to 40 s (5 steps) on 16 vCPUs, summing to 2.7 min.", "r²SCAN+rVV10 single point with band energies, 3 runs (7 atoms, 135 k-points, bands at 79 k-points): 5 to 7 s each on 16 vCPUs, summing to 18 s.", "Together these used 49 vCPU-minutes."]}}